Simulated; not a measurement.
{"formula": "C3H14F2N2O13S2U2", "space_group": "P2_1", "property": "orbital make-up of the electronic states", "method": {"name": "r²SCAN+rVV10, with Löwdin's projections of the states", "program": "our DFT code", "known_error": "In our tests on 61 crystals, our DFT code and VASP agreed within 0.05 eV on a centre and 1 point on a share nine times in ten, but another choice of orbitals often changes a share by 10 to 60% of itself, and typically moves a centre by 0.1 eV, or by 0.3 for an early metal's d and 0.7 for a metal's p."}, "notes": ["Our DFT code projects the states on free atoms' orbitals, made orthogonal by Löwdin's method, and our own script averages over energy, so counts and shares are approximate.", "A shell's centre is the mean energy of the middle 80% of its filled states, over all its element's atoms, and its marks are the means around their 10% and 90% points. Its count includes its share of the bonds, so a formally empty shell has one too.", "What a shell has below the lowest energy that is counted, as in the 2s bands of N, O and F, is left out, so its count can be short.", "Energies are from the valence-band top, and states are counted down to −12 eV. A shell may have gaps between its marks, so its centre is a mean and needn't be a level. Weight in a distant band can pull a mark far out, and the centre too.", "In reality the 5f states of U are much changed by spin–orbit coupling and by correlation, which are left out, so their figures are only a rough guide.", "The shares of the highest filled and the lowest empty state are means over any states that are degenerate with them. Those within 0.3 eV can differ, since a flatter band nearby can outweigh that state.", "The rest of the states lies in shells that aren't named, such as most elements' outer s, or in no orbital, as between the atoms. Most metals' empty p shells aren't projected on, so their neighbours' counts and shares take in part of that weight.", "The d shell of U is wide enough to take in part of the neighbours' states, so its weight in the filled states can be too high.", "The remaining notes are on the crystal's structure and ground state.", "Where empty 5f levels set the gap, that in r²SCAN+rVV10 can be far narrower than a hybrid functional's, and we haven't tested it against measurement.", "With spin–orbit coupling a gap in r²SCAN+rVV10 is usually too narrow, so it needn't be nearer the real one than the gap without."], "caution": "The crystal's structure or ground state is in some doubt; see the notes after the results.", "values": {"filled_shells": {"N 2p": {"electrons_per_atom": 4.0, "centre_eV": -6.41, "lower_mark_eV": -8.8, "upper_mark_eV": -3.1}, "H 1s": {"electrons_per_atom": 0.6, "centre_eV": -5.21, "lower_mark_eV": -9.1, "upper_mark_eV": -1.6}, "U 6d": {"electrons_per_atom": 1.6, "centre_eV": -3.42, "lower_mark_eV": -6.6, "upper_mark_eV": -1.9}, "U 5f": {"electrons_per_atom": 2.6, "centre_eV": -1.61, "lower_mark_eV": -4.0, "upper_mark_eV": -0.3}, "C 2p": {"electrons_per_atom": 3.0, "centre_eV": -3.77, "lower_mark_eV": -7.7, "upper_mark_eV": -1.5}, "O 2p": {"electrons_per_atom": 4.7, "centre_eV": -2.45, "lower_mark_eV": -6.4, "upper_mark_eV": -0.3}, "S 3p": {"electrons_per_atom": 1.2, "centre_eV": -5.91, "lower_mark_eV": -6.7, "upper_mark_eV": -3.4}, "F 2p": {"electrons_per_atom": 5.5, "centre_eV": -3.14, "lower_mark_eV": -4.3, "upper_mark_eV": -1.7}}, "shares_within_0.3_eV_of_the_valence_band_top_percent": {"O 2p": 89, "U 5f": 6, "F 2p": 1, "N 2p": 1, "C 2p": 1, "the rest": 3}, "shares_within_0.3_eV_of_the_conduction_band_bottom_percent": {"U 5f": 95, "O 2p": 2, "F 2p": 1, "the rest": 1}, "shares_of_the_highest_filled_state_percent": {"O 2p": 92, "U 5f": 4, "F 2p": 1, "the rest": 2}, "shares_of_the_lowest_empty_state_percent": {"U 5f": 98, "O 2p": 1, "the rest": 1}}, "structure": {"cell": {"a": 6.757, "b": 8.027, "c": 14.348, "beta": 96.06}, "sites": [["N", "2a", 0.1223, -0.0025, 0.2348], ["N", "2a", 0.2493, 0.9655, 0.7551], ["H", "2a", 0.0488, 0.4243, 0.6598], ["H", "2a", 0.0833, 0.2198, 0.8412], ["H", "2a", 0.0818, 0.6706, 0.2588], ["H", "2a", 0.1452, 0.8876, 0.7202], ["H", "2a", 0.1303, 0.115, 0.2635], ["H", "2a", 0.1163, 1.0058, 0.1632], ["H", "2a", 0.1875, 0.4784, 0.767], ["H", "2a", 0.2024, 0.1386, 0.6459], ["H", "2a", 0.2349, 0.9576, 0.825], ["H", "2a", 0.2493, 0.9345, 0.2592], ["H", "2a", 0.2601, 0.3737, 0.2112], ["H", "2a", 0.3701, 0.2025, 0.7421], ["H", "2a", 0.3926, 0.9222, 0.7466], ["H", "2a", 0.311, 0.4429, 0.312], ["U", "2a", 0.3855, 0.7104, 0.4883], ["U", "2a", 0.4025, 0.7758, 0.0195], ["C", "2a", 0.061, 0.2294, 0.7648], ["C", "2a", 0.0568, 0.411, 0.7356], ["C", "2a", 0.2282, 0.1412, 0.7221], ["O", "2a", 0.0211, 0.2528, 0.3537], ["O", "2a", 0.0715, 0.8395, 0.4949], ["O", "2a", 0.0886, 0.9208, 0.0265], ["O", "2a", 0.0662, 0.3201, 0.1229], ["O", "2a", 0.1466, 0.5093, 0.4224], ["O", "2a", 0.1668, 0.5823, 0.0618], ["O", "2a", 0.2516, 0.3273, 0.9863], ["O", "2a", 0.2614, 0.2465, 0.4919], ["O", "2a", 0.363, 0.7016, 0.9027], ["O", "2a", 0.3782, 0.7918, 0.3722], ["O", "2a", 0.3679, 0.3876, 0.2614], ["O", "2a", 0.3813, 0.6253, 0.6015], ["O", "2a", 0.4407, 0.8473, 0.1373], ["S", "2a", 0.0894, 0.334, 0.4423], ["S", "2a", 0.0997, 0.4099, 0.0376], ["F", "2a", 0.4273, 0.0308, 0.9443], ["F", "2a", 0.4548, 0.9685, 0.5541]], "relaxed_in": "r²SCAN+rVV10", "starting_structure": "a measured one from the Crystallography Open Database"}, "ground_state": {"method": "r²SCAN+rVV10", "program": "our DFT code", "energy_above_hull_meV_per_atom": 74, "magnetic_order": "none"}, "notes_on_the_results": {"notes": ["The remaining notes are on the crystal's structure and ground state.", "The ground state's band edges weren't searched for again with spin–orbit coupling, so its gap with that may be too wide."]}, "run_times": {"this_property": ["Our DFT code, r²SCAN+rVV10 single point with density of states (76 atoms, 36 k-points, 252-point k-mesh for the density of states): 7.7 min on 16 vCPUs (AMD EPYC)."]}}